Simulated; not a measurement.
{"formula": "BaCoPdSb2", "space_group": "P4/nmm", "property": "Bader charges", "method": {"name": "r²SCAN, with Bader's analysis of the density", "program": "our DFT code", "known_error": "In our tests on over 100 crystals, our DFT code's and VASP's mean charges of an element differed by 0.01 e in the median, and by about 0.3 e at most, in perchlorates, where our DFT code's match a calculation with all the electrons."}, "notes": ["Sites are numbered by element in the order of the structure's list, and are given only where an element's atoms differ by 0.05 e or more.", "A Bader charge is not an oxidation state: in a salt it's usually smaller, and in an alloy it also counts how the atoms share the space.", "Our own script averages the atoms' charges, and gives any maximum of the density on a bond between two like atoms of a non-metal or metalloid to those atoms.", "The values leave out spin–orbit coupling.", "The remaining notes are on the crystal's structure and ground state.", "r²SCAN puts the magnetic metals Cr, Fe and Co too low in energy beside many of their compounds, so one that has been made can seem unstable, most of all where that element is among its competing phases.", "r²SCAN can give a metal moments that are too large, or that the real one lacks, and can choose the wrong order."], "caution": "Some of these results are doubtful; see the notes after them.", "values": {"mean_charges_e": null}, "structure": {"origin_choice": 2, "cell": {"a": 4.695, "c": 10.926}, "sites": [["Ba", "2c", 0.25, 0.25, 0.2424], ["Co", "2a", 0.75, 0.25, 0], ["Pd", "2c", 0.25, 0.25, 0.6247], ["Sb", "2b", 0.75, 0.25, 0.5], ["Sb", "2c", 0.25, 0.25, 0.8813]], "relaxed_in": "r²SCAN", "starting_structure": "a calculated one from the Open Quantum Materials Database"}, "ground_state": {"method": "r²SCAN", "program": "our DFT code", "energy_above_hull_meV_per_atom": 124, "magnetic_order": "antiferromagnetic"}, "notes_on_the_results": {"notes": ["A run for this analysis departs from the ground state's: the energy differs by over 25 meV per atom. So one of the two isn't converged, or they are in different states. For that reason its figures, which follow, don't count as the crystal's values.", "Bader charges, in e, as each element's mean: Ba +1.28, Co +0.00, Pd −0.67 and Sb −0.31.", "Where an element's atoms differ, their charges by site are: Sb1 +0.03 and Sb2 −0.64.", "The atoms' regions have mean volumes, in Å³, of: Ba 26.0, Co 17.0, Pd 22.4 and Sb 27.5.", "The remaining notes are on the crystal's structure and ground state.", "In its magnetic order, a distortion strains the crystal by up to 0.4% and shifts atoms by up to 0.10 Å, which is averaged out in the structure that is given."]}, "run_times": {"this_property": ["Our DFT code, r²SCAN single point with Bader charges (20 atoms, 192 k-points, spin-polarised): 9.5 min on 16 vCPUs (Intel Xeon)."]}}